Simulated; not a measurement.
{"series": "Ions by the loss of CO from RuCl2(CO)ₙ, in the gas", "what_changes": "the number of CO ligands, n", "about": "These values are gathered from the members' own records, and the series may have further members that aren't given here. A pair of members is compared in the methods that have both. The methods disagree on it if two put it in opposite orders, each by more than any stated margin, and it's otherwise too close to tell if one is within that margin. Signs are counted likewise. A percentage is null where the mean size is within the margin. Agreement between methods doesn't show that they're right.", "quantities": [{"quantity": "the threshold at 0 K of dissociative ionisation, in eV", "methods_and_checks": ["A threshold is the least energy that an electron has to bring for the parts at rest, with no barrier or resonance calculated, and a negative one means that the step gives out energy. Single points in PySCF, in a triple-zeta basis with diffuse functions (quadruple zeta for CCSD(T)), on ωB97X-D3(BJ) structures, with a shared spin–orbit shift and, unless the value is vertical, zero-point energy. A member may never have been made. Each ion has the lowest form that any start reached. Other isomers weren't searched for, and may lie lower. The check that follows covers only the members that are marked as within it. On 16 measured thresholds of dissociative ionisation (of halomethanes, three hydrides and three carbonyls), ωB97M-V is off by a mean of 0.25 eV (2.1%), which passes the limit of 3% that was set beforehand, as do its trends."], "members": [{"member": "e⁻ + RuCl2(CO) → RuCl2⁺ + CO + 2 e⁻", "ωB97M-V": 10.91, "PBE0-D3(BJ)": 11.1, "r²SCAN-D4": 11.13, "B2GP-PLYP-D3(BJ)": 11.03, "CCSD(T)": 10.98}, {"member": "e⁻ + RuCl2(CO)2 → RuCl2(CO)⁺ + CO + 2 e⁻", "note": "The doublet of RuCl2(CO)⁺ lies too close to its quartet to be sure of its spin.", "ωB97M-V": 10.67, "PBE0-D3(BJ)": 10.86, "r²SCAN-D4": 10.96, "B2GP-PLYP-D3(BJ)": 11.03, "CCSD(T)": 10.84}, {"member": "e⁻ + RuCl2(CO)3 → RuCl2(CO)2⁺ + CO + 2 e⁻", "note": "The methods disagree on the spin of RuCl2(CO)2⁺: the quartet is lower in ωB97M-V, by up to 0.07 eV. The relaxed RuCl2(CO)2⁺ is taken as the doublet in every method.", "ωB97M-V": 10.62, "PBE0-D3(BJ)": 10.75, "r²SCAN-D4": 10.78, "B2GP-PLYP-D3(BJ)": 10.86}, {"member": "e⁻ + RuCl2(CO)4 → RuCl2(CO)3⁺ + CO + 2 e⁻", "ωB97M-V": 10.48, "PBE0-D3(BJ)": 10.51, "r²SCAN-D4": 10.51, "B2GP-PLYP-D3(BJ)": 10.66}], "agreement": {"margin": 0.05, "all methods": {"on_each_member's_sign": {"agree": 4, "disagree": 0}, "on_each_pair's_order": {"agree": 4, "disagree": 0, "too_close_to_tell": 2}}, "PBE0-D3(BJ) against ωB97M-V": {"on_each_member's_sign": {"agree": 4, "disagree": 0}, "on_each_pair's_order": {"agree": 5, "disagree": 0, "too_close_to_tell": 1}, "mean_difference": 0.135, "mean_absolute_difference_as_percent_of_the_mean_size": 1.3, "mean_absolute_difference_in_changes_between_members_as_percent_of_their_mean_size": 40.3}, "r²SCAN-D4 against ωB97M-V": {"on_each_member's_sign": {"agree": 4, "disagree": 0}, "on_each_pair's_order": {"agree": 5, "disagree": 0, "too_close_to_tell": 1}, "mean_difference": 0.175, "mean_absolute_difference_as_percent_of_the_mean_size": 1.6, "mean_absolute_difference_in_changes_between_members_as_percent_of_their_mean_size": 62.7}, "B2GP-PLYP-D3(BJ) against ωB97M-V": {"on_each_member's_sign": {"agree": 4, "disagree": 0}, "on_each_pair's_order": {"agree": 4, "disagree": 0, "too_close_to_tell": 2}, "mean_difference": 0.225, "mean_absolute_difference_as_percent_of_the_mean_size": 2.1, "mean_absolute_difference_in_changes_between_members_as_percent_of_their_mean_size": 58.2}, "CCSD(T) against ωB97M-V": {"on_each_member's_sign": {"agree": 2, "disagree": 0}, "on_each_pair's_order": {"agree": 1, "disagree": 0}, "mean_difference": 0.12, "mean_absolute_difference_as_percent_of_the_mean_size": 1.1, "mean_absolute_difference_in_changes_between_members_as_percent_of_their_mean_size": 41.7}}}, {"quantity": "the threshold at 0 K of dissociative attachment, with the electron on what remains, in eV", "methods_and_checks": ["A threshold is the least energy that an electron has to bring for the parts at rest, with no barrier or resonance calculated, and a negative one means that the step gives out energy. Single points in PySCF, in a triple-zeta basis with diffuse functions (quadruple zeta for CCSD(T)), on ωB97X-D3(BJ) structures, with a shared spin–orbit shift and, unless the value is vertical, zero-point energy. A member may never have been made. Each ion has the lowest form that any start reached. Other isomers weren't searched for, and may lie lower. Thresholds of attachment aren't checked against measurements."], "members": [{"member": "e⁻ + RuCl2(CO) → RuCl2⁻ + CO", "ωB97M-V": -1.61, "PBE0-D3(BJ)": -1.02, "r²SCAN-D4": -0.77, "B2GP-PLYP-D3(BJ)": -1.29, "CCSD(T)": -1.46}, {"member": "e⁻ + RuCl2(CO)2 → RuCl2(CO)⁻ + CO", "ωB97M-V": -1.76, "PBE0-D3(BJ)": -1.38, "r²SCAN-D4": -1.22, "B2GP-PLYP-D3(BJ)": -1.54, "CCSD(T)": -1.7}, {"member": "e⁻ + RuCl2(CO)3 → RuCl2(CO)2⁻ + CO", "ωB97M-V": -2.01, "PBE0-D3(BJ)": -1.78, "r²SCAN-D4": -1.69, "B2GP-PLYP-D3(BJ)": -1.88}, {"member": "e⁻ + RuCl2(CO)4 → RuCl2(CO)3⁻ + CO", "ωB97M-V": -1.56, "PBE0-D3(BJ)": -1.61, "r²SCAN-D4": -1.71, "B2GP-PLYP-D3(BJ)": -1.69}], "agreement": {"margin": 0.05, "all methods": {"on_each_member's_sign": {"agree": 4, "disagree": 0}, "on_each_pair's_order": {"agree": 3, "disagree": 1, "too_close_to_tell": 2}}, "PBE0-D3(BJ) against ωB97M-V": {"on_each_member's_sign": {"agree": 4, "disagree": 0}, "on_each_pair's_order": {"agree": 4, "disagree": 1, "too_close_to_tell": 1}, "mean_difference": 0.287, "mean_absolute_difference_as_percent_of_the_mean_size": 18.0, "mean_absolute_difference_in_changes_between_members_as_percent_of_their_mean_size": 138.0}, "r²SCAN-D4 against ωB97M-V": {"on_each_member's_sign": {"agree": 4, "disagree": 0}, "on_each_pair's_order": {"agree": 3, "disagree": 1, "too_close_to_tell": 2}, "mean_difference": 0.388, "mean_absolute_difference_as_percent_of_the_mean_size": 26.7, "mean_absolute_difference_in_changes_between_members_as_percent_of_their_mean_size": 212.7}, "B2GP-PLYP-D3(BJ) against ωB97M-V": {"on_each_member's_sign": {"agree": 4, "disagree": 0}, "on_each_pair's_order": {"agree": 4, "disagree": 1, "too_close_to_tell": 1}, "mean_difference": 0.135, "mean_absolute_difference_as_percent_of_the_mean_size": 11.5, "mean_absolute_difference_in_changes_between_members_as_percent_of_their_mean_size": 96.0}, "CCSD(T) against ωB97M-V": {"on_each_member's_sign": {"agree": 2, "disagree": 0}, "on_each_pair's_order": {"agree": 1, "disagree": 0}, "mean_difference": 0.105, "mean_absolute_difference_as_percent_of_the_mean_size": 6.2, "mean_absolute_difference_in_changes_between_members_as_percent_of_their_mean_size": 60.0}}}]}